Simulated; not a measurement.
{"stack": "Al₂O₃ on As-terminated GaAs(001)", "model": "The clean cell has 242 atoms and is 11.3 × 11.3 Å in the plane. It repeats 19 Å of GaAs and 12 Å of amorphous Al₂O₃, with no vacuum. The cell is a periodic stack of 19 Å of GaAs(001), at its own r²SCAN lattice in the plane, and 12 Å of amorphous Al₂O₃, of about 3.1 g/cm³. The channel's two faces have 12 As–Al and 4 As–H bonds, and 4 As–As between their own atoms. The film has just enough oxygen to close every shell. The learned potentials NEP89 and PET-MAD melted the film and cooled it over about 110 ps, with restraints that kept the faces' chosen bonds, the layers and a small dipole, and kept it from crystallising. It was chosen from several such quenches for a clean gap and a weak field in the channel, in r²SCAN. r²SCAN made and undid 24 defects in it, to let it settle, and relaxed its atoms and its period. A real interface has many local structures, and this is only one model. Its faces' As was allowed to bond to the film's metal but not to O, which sets a large dipole. Eight As atoms there are threefold. In HSE06 the film's bands, and probably its defects' levels with them, lie 1.0 eV lower against the channel than on a cation-terminated (001) face, and the barrier for electrons is 0.4 eV in place of 1.4. Measured barriers are nearer the latter.", "method": "Plane-wave PAW DFT, with waves that fade out about a cutoff of 510 eV and end at 561, the one k-point (¼, ¼, ¼) and 0.01 eV of Gaussian smearing. The meta-GGA r²SCAN and the screened hybrid HSE06 each relaxed all the atoms, at a fixed lattice. A layer's band edges are calculated apart, in the same functional on a k-mesh, and lined up by the potential at its inner atoms. They are the bulk material's, and lack a thin layer's confinement, though a monolayer's are those of the lone sheet. A crystal's have r²SCAN's shift from spin–orbit coupling, which nothing else has, and a glass's lie in the tails of its bands. The edges of GaAs are its own crystal's, unstrained, over the whole zone and with r²SCAN's shift from spin–orbit coupling. The edges of amorphous Al₂O₃ are the mean highest filled and lowest empty levels of 6 bulk cells of about 110 atoms. They lie in its bands' tails, lack spin–orbit coupling, and in HSE06 scatter by 0.16 and 0.10 eV. Learned potentials quenched those cells, which were picked from more for a low energy and a wide gap, and DFT relaxed them.", "known_errors": "Against 36 measured valence offsets at insulators, HSE06 was 0.73 eV off on average (36% of their size), mostly too low. That missed our marks, but beat predicting no change between like cases. Against 21 measured barriers for electrons, counted from either edge of the channel, HSE06 was 0.62 eV off on average (19% of their size). That missed our marks, but beat predicting no change between like cases. Laboratories differ by over 1 eV on several of these pairs, and many samples have an interlayer that these stacks lack. This stack's HSE06 barrier for holes from GaAs into amorphous Al₂O₃, as a mean over its interfaces, is 1.01 eV (36%) over the median of 3 laboratories' measurements, which span 0.7 eV. This stack's HSE06 barrier for electrons from the valence edge of GaAs into amorphous Al₂O₃, as a mean over its interfaces, is 1.87 eV (54%) under the median of 2 laboratories' measurements. So small an interface with a glass has a dipole of its own: over the unstrained models of SiO₂ on Si(001), HSE06's barrier for holes runs from 3.4 to 4.1 eV, a range of 18%. G₀W₀'s edges aren't shown to be better than the hybrids'. It has no vertex terms or vibrations, its gap of Si is 1.41 eV, or 26% over the 1.12 measured at room temperature, and a start from r²SCAN made seven crystals' gaps 6 to 15% narrower.", "band_offsets": [{"at": "interface 1, the upper As-terminated (001) face of GaAs under Al₂O₃", "from": "GaAs", "into": "amorphous Al₂O₃", "barrier for holes, eV": {"HSE06": 3.99, "HISS": 4.58, "TASK": 3.71, "r²SCAN": 3.35}, "barrier for electrons, eV": {"HSE06": 0.2, "HISS": 0.3, "TASK": 0.85, "r²SCAN": 0.17}}, {"at": "interface 2, the lower As-terminated (001) face of GaAs under Al₂O₃", "from": "GaAs", "into": "amorphous Al₂O₃", "barrier for holes, eV": {"HSE06": 3.64, "HISS": 4.21, "TASK": 3.35, "r²SCAN": 3.05}, "barrier for electrons, eV": {"HSE06": 0.55, "HISS": 0.67, "TASK": 1.2, "r²SCAN": 0.47}}], "layers": [{"material": "GaAs", "heights_angstrom": [-0.7, 18.2], "bulk_gap_eV": {"HSE06": 1.25, "HISS": 1.62, "TASK": 1.56, "r²SCAN": 0.85}, "the edges' shifts by G₀W₀ from HSE06, in the bulk crystal, eV": {"valence": -0.58, "conduction": -0.34}, "HSE06's slope of an electron's energy along z, eV/nm, by a fit that is drawn towards zero where the sites scatter": 0.08}, {"material": "amorphous Al₂O₃", "heights_angstrom": [18.2, 30.7], "bulk_gap_eV": {"HSE06": 5.44, "HISS": 6.51, "TASK": 6.12, "r²SCAN": 4.37}, "HSE06's slope of an electron's energy along z, eV/nm, by a fit that is drawn towards zero where the sites scatter": 0.17}], "this_cell's_own_gap_at_its_k_point_eV": {"HSE06": 1.8, "HISS": 2.06, "TASK": 1.85, "r²SCAN": 1.38}, "structure_in_HSE06": {"lattice_angstrom": [[11.336, 0.0, 0.0], [0.0, 11.336, 0.0], [-0.088, -0.339, 31.389]], "symbols": ["As", "As", "As", "As", "As", "As", "As", "As", "Ga", "Ga", "Ga", "Ga", "Ga", "Ga", "Ga", "Ga", "As", "As", "As", "As", "As", "As", "As", "As", "Ga", "Ga", "Ga", "Ga", "Ga", "Ga", "Ga", "Ga", "As", "As", "As", "As", "As", "As", "As", "As", "Ga", "Ga", "Ga", "Ga", "Ga", "Ga", "Ga", "Ga", "As", "As", "As", "As", "As", "As", "As", "As", "Ga", "Ga", "Ga", "Ga", "Ga", "Ga", "Ga", "Ga", "As", "As", "As", "As", "As", "As", "As", "As", "Ga", "Ga", "Ga", "Ga", "Ga", "Ga", "Ga", "Ga", "As", "As", "As", "As", "As", "As", "As", "As", "Ga", "Ga", "Ga", "Ga", "Ga", "Ga", "Ga", "Ga", "As", "As", "As", "As", "As", "As", "As", "As", "H", "H", "H", "H", "O", "Al", "O", "O", "Al", "Al", "O", "O", "Al", "Al", "Al", "O", "O", "O", "Al", "Al", "O", "O", "Al", "Al", "O", "O", "O", "O", "O", "Al", "Al", "O", "O", "O", "O", "Al", "Al", "O", "O", "Al", "O", "O", "O", "O", "O", "O", "Al", "Al", "Al", "Al", "O", "O", "O", "O", "Al", "Al", "O", "Al", "Al", "O", "Al", "O", "O", "O", "Al", "O", "Al", "O", "Al", "Al", "O", "O", "O", "Al", "Al", "Al", "O", "Al", "O", "Al", "Al", "O", "O", "O", "O", "Al", "Al", "Al", "O", "O", "Al", "O", "O", "O", "O", "O", "O", "O", "O", "O", "O", "Al", "Al", "O", "Al", "Al", "Al", "O", "Al", "Al", "O", "Al", "Al", "O", "Al", "O", "Al", "O", "Al", "Al", "O", "Al", "O", "O", "O", "Al", "Al", "O", "O", "Al", "O", "O", "O", "O", "O", "O", "O", "Al"], "positions_angstrom": [[0.86, 0.4, 0.38], [3.63, 3.52, 0.26], [1.11, 6.51, 0.25], [4.86, 10.16, 0.74], [6.56, 0.59, 0.92], [9.63, 3.48, 0.03], [7.55, 7.34, 0.3], [10.33, 10.04, 0.55], [-0.17, 2.54, 1.62], [2.75, -0.31, 1.88], [0.04, 8.07, 1.79], [2.71, 5.28, 1.68], [5.38, 2.69, 1.75], [8.58, -0.39, 2.08], [5.9, 8.18, 1.87], [8.58, 5.3, 1.38], [1.32, 3.86, 3.15], [4.13, 1.17, 3.28], [1.44, 9.49, 3.24], [4.24, 6.75, 3.04], [7.08, 3.98, 2.99], [9.94, 1.17, 3.29], [7.14, 9.54, 3.45], [9.84, 6.69, 3.11], [0.0, -0.36, 4.63], [2.71, 2.55, 4.68], [-0.06, 5.3, 4.56], [2.87, 8.08, 4.62], [5.61, -0.29, 4.66], [8.41, 2.58, 4.57], [5.65, 5.33, 4.49], [8.55, 8.05, 4.71], [1.37, 1.06, 6.08], [4.23, 3.96, 6.0], [1.4, 6.69, 6.0], [4.21, 9.57, 6.04], [7.05, 1.13, 6.03], [9.86, 3.93, 6.03], [7.03, 6.69, 6.04], [9.94, 9.56, 6.05], [-0.07, 2.49, 7.45], [2.81, -0.35, 7.48], [0.02, 8.13, 7.44], [2.81, 5.32, 7.46], [5.62, 2.53, 7.44], [8.48, -0.34, 7.43], [5.64, 8.16, 7.45], [8.45, 5.31, 7.48], [1.38, 3.89, 8.86], [4.24, 1.09, 8.86], [1.4, 9.55, 8.89], [4.22, 6.76, 8.88], [7.04, 3.9, 8.89], [9.87, 1.07, 8.88], [7.07, 9.58, 8.86], [9.9, 6.75, 8.86], [-0.04, -0.38, 10.29], [2.8, 2.49, 10.29], [-0.04, 5.31, 10.28], [2.81, 8.16, 10.32], [5.66, -0.31, 10.28], [8.45, 2.49, 10.31], [5.64, 5.35, 10.29], [8.48, 8.16, 10.28], [1.39, 1.03, 11.67], [4.22, 3.94, 11.7], [1.38, 6.71, 11.71], [4.24, 9.61, 11.69], [7.08, 1.07, 11.75], [9.84, 3.95, 11.71], [7.08, 6.74, 11.72], [9.86, 9.56, 11.73], [-0.09, 2.45, 13.01], [2.83, -0.33, 13.14], [-0.08, 8.08, 13.11], [2.8, 5.31, 13.16], [5.68, 2.57, 13.1], [8.49, -0.36, 13.22], [5.68, 8.22, 13.07], [8.44, 5.33, 13.24], [1.35, 3.77, 14.44], [4.25, 1.19, 14.49], [1.38, 9.49, 14.46], [4.29, 6.81, 14.49], [7.03, 3.89, 14.69], [9.95, 1.09, 14.55], [7.03, 9.54, 14.62], [9.9, 6.73, 14.67], [0.1, -0.36, 15.91], [2.79, 2.5, 15.99], [-0.12, 5.04, 15.91], [2.83, 8.17, 15.91], [5.66, -0.2, 15.91], [8.53, 2.43, 16.09], [5.49, 5.31, 16.02], [8.53, 8.23, 16.13], [1.85, 0.6, 17.4], [3.69, 4.35, 17.43], [1.93, 6.06, 16.99], [3.69, 10.21, 17.15], [7.03, 1.02, 17.56], [10.13, 3.59, 17.51], [7.05, 6.68, 17.51], [9.55, 10.17, 17.15], [1.47, 6.33, 18.41], [5.94, 2.11, 17.73], [-0.04, 5.12, 31.9], [6.85, 0.42, 30.85], [8.76, 7.39, 24.46], [12.68, 13.13, 23.57], [-2.69, 12.88, 24.23], [16.81, 14.58, 20.43], [-3.84, 4.89, 25.83], [14.74, 23.06, 23.03], [19.82, 27.18, 24.37], [14.28, -1.91, 29.37], [-2.5, 5.65, 28.38], [10.33, 11.65, 28.28], [26.61, 18.88, 20.71], [7.58, 8.52, 26.26], [12.81, 14.77, 22.9], [11.31, 13.13, 24.62], [7.52, 22.9, 23.75], [13.41, 30.58, 23.02], [2.92, 17.24, 29.07], [8.19, 15.67, 20.16], [12.81, 23.24, 20.42], [4.59, 4.69, 21.14], [18.02, 8.53, 23.17], [-5.09, 13.27, 28.98], [17.36, 23.61, 24.36], [13.26, 10.34, 26.39], [-0.44, 19.67, 19.96], [4.44, 1.79, 20.58], [12.87, 25.93, 20.95], [1.78, 23.29, 22.29], [21.07, 17.39, 22.18], [4.46, 24.19, 26.83], [14.18, 16.01, 20.82], [10.03, 21.18, 19.42], [12.12, 9.52, 25.4], [11.1, 28.03, 24.66], [5.67, 4.87, 29.4], [7.27, 0.13, 20.28], [10.31, 0.51, 26.51], [8.99, 5.61, 26.6], [-8.16, 7.68, 26.96], [3.78, 14.49, 28.41], [9.6, 8.9, 22.15], [-1.92, 8.6, 28.62], [9.54, 17.27, 23.91], [-1.45, 4.76, 20.93], [-4.52, 14.91, 28.73], [15.25, 15.83, 29.62], [25.24, 21.63, 20.18], [7.01, 14.24, 22.59], [6.56, 3.84, 26.96], [14.0, 23.56, 29.07], [20.46, 8.89, 25.33], [21.32, 13.0, 21.29], [1.06, 9.05, 22.18], [13.09, 22.08, 29.55], [4.74, 14.72, 26.73], [5.12, 17.59, 20.46], [7.87, 20.58, 21.86], [-0.13, 10.33, 24.19], [9.69, 25.94, 22.07], [21.07, 17.45, 19.7], [7.72, 8.4, 27.99], [7.21, 10.92, 22.12], [16.95, 11.7, 26.0], [4.85, 15.85, 22.86], [-0.21, 8.68, 28.1], [3.49, 20.34, 25.8], [15.59, 10.6, 25.95], [11.59, 13.29, 20.61], [1.71, 13.2, 26.82], [12.65, 16.39, 23.71], [-4.39, 11.47, 28.64], [-0.78, -7.8, 29.06], [-10.19, -5.73, 26.96], [10.05, 23.08, 24.53], [14.06, 13.32, 20.27], [12.39, 5.74, 28.89], [-5.22, 17.91, 29.74], [8.4, 10.13, 20.12], [8.66, 10.42, 24.56], [5.3, 22.95, 20.1], [5.05, 20.06, 20.01], [28.12, 25.28, 23.44], [4.61, 16.39, 24.59], [6.39, 18.72, 19.73], [11.39, 21.98, 20.42], [10.63, 14.8, 26.97], [10.93, 21.46, 22.39], [1.07, 26.57, 29.13], [10.73, 8.75, 26.29], [7.12, 9.54, 29.21], [4.97, 25.99, 24.95], [18.32, 11.39, 26.93], [4.4, 24.37, 22.35], [8.48, 15.36, 28.88], [2.06, 8.48, 24.67], [22.87, 21.68, 28.66], [16.27, 8.24, 24.94], [23.85, 20.4, 20.4], [6.74, 7.67, 24.82], [1.05, 18.96, 28.67], [15.79, 1.4, 28.74], [12.89, 28.57, 20.81], [8.8, 21.06, 29.95], [11.69, 15.96, 20.63], [8.7, 16.54, 18.6], [1.73, 2.35, 28.56], [10.56, 16.85, 28.64], [11.32, 13.31, 26.4], [14.08, 17.37, 26.38], [7.74, 19.08, 20.8], [19.9, 14.4, 23.42], [12.67, 17.7, 22.52], [-8.37, 7.71, 28.75], [6.29, 5.94, 25.02], [-0.51, 16.45, 26.49], [16.09, 9.55, 29.74], [-0.12, 1.77, 28.72], [4.94, 20.15, 23.27], [4.84, 7.8, 29.29], [15.47, 32.91, 22.96], [2.74, 12.47, 24.5], [20.92, 30.09, 20.92], [14.2, 11.88, 26.18], [25.44, 16.93, 24.59], [7.43, 18.07, 28.48], [18.58, 14.4, 20.82], [5.15, 11.1, 29.0], [15.49, 16.37, 26.48], [8.26, 12.94, 20.57], [13.56, 18.82, 20.25], [10.15, 11.74, 22.5], [-2.53, 22.68, 29.11], [3.77, 30.39, 22.44], [4.23, 10.25, 19.5]]}, "run_times": ["r²SCAN relaxation (242 atoms): 146 s on 16 vCPUs (AMD EPYC).", "r²SCAN single point with a search for lower states in the DFT code (242 atoms): 100 s on 32 vCPUs (AMD EPYC).", "HSE06 relaxation (242 atoms): 32 s on one H200.", "HSE06 single point with a search for lower states in the DFT code (242 atoms): 48 s on one H200.", "HISS single point with a search for lower states in the DFT code (242 atoms): 74 s on one H200.", "TASK single point with a search for lower states in the DFT code (242 atoms): 99 s on 32 vCPUs (AMD EPYC)."]}